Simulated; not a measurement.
{"material": "amorphous Ag₂₃Se₇₇", "family": "selector and phase-change alloys", "design": {"base": "Se", "second": "Ag", "second_percent": 23, "third": null, "third_percent": 0, "fourth": null, "fourth_percent": 0}, "nominal_atomic_percent": {"Ag": 23.0, "Se": 77.0}, "method": "One cell of this glass, which learned potentials quenched from the melt and DFT then relaxed. One cell's values scatter about the glass's. The melts were cooled under a load, which was chosen to bring six trial glasses near their measured densities. So fast a quench leaves more disorder than a real glass has, and the composition may really crystallise or unmix. VASP then calculated the cells in r²SCAN+rVV10 at one k-point, without spin. A cell counts as relaxed if no force is over 0.15 eV/Å. A learned potential proposes how the ions follow a strain or a field, and directions in which it slides are pinned. That can leave one cell's modulus a fifth too high. The moduli are Voigt's averages, an upper bound. Neighbours are counted within 0.4 Å of the sum of their covalent radii but not across four-membered rings, and their means are over the atoms. The mean bond length averages each kind of bond's median. The formation energy is from the elements' crystals and molecules, whose runs had their own cutoff and k-meshes, with no correction. The electrons' responses are plain r²SCAN's. The spectrum is of independent electrons on a finer mesh, with the empty bands raised by HSE06's shift. Tauc's line is fitted where α is 100,000 to 400,000 per cm. The index is at 1550 nm, from that spectrum alone. The index leaves out the defects' absorption, below the Tauc gap or under 0.25 eV in r²SCAN. A nearly gapless cell's index can be a fifth from the others'.", "check_against_measurements": {"summary": "Against measurements on chalcogenide films and glasses, this method's mean error, and its root-mean-square error in a change, were: density 3% low and 4% (32 cases, and 1 with no value); Young's modulus 14% low and 20% (32 cases); index 7% high and 11% (18 cases); dielectric constant κ 4% high and 24% (8 cases, and 2 with no value); Tauc gap 22% low and 29% (27 cases). Over amorphous materials of all sorts, they were 1% high and 2% for 50 bond lengths, and 1% high and 13% for 53 coordination numbers. Between like materials the Tauc gap did no better than predicting no change. There were too few cases to judge dielectric constant κ. No formation energy or thermal conductivity was compared.", "properties": {"density": {"bar": "met", "least_change_taken_as_resolved": "10%"}, "Young's modulus": {"bar": "missed, with an error in a change of 20%, against a bar of 13% and 44% for predicting no change", "least_change_taken_as_resolved": "22%"}, "refractive index": {"bar": "missed, with an error in a change of 11%, against a bar of 3.5% and 22% for predicting no change", "least_change_taken_as_resolved": "13%"}, "mean bond length": {"bar": "missed, with an error in a change of 2.7% among films, against a bar of 2% and 22% for predicting no change", "least_change_taken_as_resolved": "4%"}, "mean coordination number": {"bar": "missed, with an error in a change of 13% (15% among films), against a bar of 10% and 69% for predicting no change", "least_change_taken_as_resolved": "17%"}}, "failed": {"Tauc gap, between like materials": "an error in a change of 29%, against a bar of 9% and 24% for predicting no change"}}, "atoms_in_the_cell": {"Ag": 24, "Se": 79}, "density_g_per_cm3": 5.569, "youngs_modulus_gpa": 23.145, "mean_coordination": 3.223, "mean_bond_length_angstrom": 2.587, "formation_energy_ev_per_atom": 0.063, "bulk_modulus_gpa": 24.59, "shear_modulus_gpa": 8.616, "failures": [], "structure_from_the_learned_potential": {"cubic_cell_side_angstrom": 13.714, "positions_angstrom": {"Ag": [[11.443, 6.228, 10.8], [2.641, 6.009, 4.338], [3.678, 3.445, 5.648], [7.913, 12.467, 2.573], [2.096, 9.807, 11.924], [2.287, 9.629, 3.381], [13.708, 1.519, 7.805], [7.467, 9.458, 5.523], [9.089, 2.379, 13.129], [6.156, 1.86, 8.646], [0.851, 0.505, 12.671], [11.548, 10.365, 3.713], [0.448, 9.639, 9.189], [6.58, 10.092, 9.611], [10.753, 9.023, 13.599], [12.09, 6.54, 3.479], [4.018, 12.266, 0.522], [10.781, 11.823, 7.619], [0.287, 4.246, 2.046], [2.453, 2.994, 0.327], [10.161, 1.225, 10.665], [7.316, 4.959, 9.761], [7.622, 7.768, 8.035], [13.414, 5.296, 8.843]], "Se": [[6.318, 13.471, 12.026], [2.075, 13.116, 8.388], [7.618, 4.457, 12.473], [0.468, 4.487, 5.281], [1.544, 7.282, 11.474], [10.307, 9.97, 9.685], [8.321, 6.862, 5.278], [9.91, 4.009, 10.361], [11.426, 11.005, 11.502], [4.829, 1.203, 6.445], [7.863, 1.168, 1.535], [4.409, 8.684, 6.374], [3.124, 9.79, 0.735], [4.709, 10.584, 3.982], [3.973, 9.603, 10.039], [5.237, 12.5, 2.812], [5.598, 7.535, 2.32], [11.884, 8.291, 9.096], [7.336, 9.903, 2.958], [8.091, 12.521, 6.889], [3.339, 5.625, 0.328], [0.545, 1.965, 10.532], [5.109, 8.579, 0.293], [5.759, 2.058, 1.674], [11.882, 5.514, 1.054], [13.659, 11.242, 6.274], [11.513, 3.582, 8.546], [12.743, 11.584, 0.603], [9.452, 11.498, 0.42], [10.458, 12.712, 3.491], [8.17, 3.632, 7.321], [2.207, 13.583, 5.045], [7.599, 10.585, 13.039], [8.365, 6.401, 13.526], [10.718, 0.073, 5.557], [13.406, 6.207, 12.489], [13.452, 8.8, 2.916], [4.378, 1.131, 13.682], [10.905, 0.457, 13.171], [10.068, 7.752, 6.902], [6.661, 1.071, 5.019], [3.797, 13.03, 9.943], [1.757, 6.44, 1.884], [12.656, 6.151, 5.98], [8.089, 0.156, 8.775], [2.648, 12.407, 11.946], [12.556, 1.507, 5.399], [5.254, 5.259, 1.605], [9.492, 7.604, 11.881], [10.395, 4.647, 6.735], [4.492, 7.319, 10.031], [2.505, 3.062, 3.052], [7.862, 11.835, 11.021], [4.159, 3.254, 11.273], [1.979, 10.836, 7.394], [1.424, 7.12, 9.09], [5.139, 5.484, 4.949], [4.812, 4.01, 9.144], [0.999, 12.732, 1.138], [6.834, 7.551, 10.478], [9.373, 6.762, 3.21], [7.689, 3.168, 5.029], [3.0, 0.723, 3.088], [10.197, 9.933, 5.939], [1.819, 3.725, 11.441], [13.232, 12.041, 10.355], [0.597, 11.974, 4.096], [2.192, 8.249, 5.753], [10.88, 2.83, 3.255], [13.281, 9.256, 0.572], [12.562, 2.09, 13.611], [5.173, 6.562, 7.064], [10.048, 4.014, 1.43], [1.507, 3.621, 7.23], [9.506, 9.008, 2.329], [12.848, 1.803, 2.239], [6.337, 11.005, 7.236], [11.95, 13.619, 9.081], [7.225, 1.705, 11.179]]}}, "structure_relaxed_by_dft": {"cubic_cell_side_angstrom": 13.807, "positions_angstrom": {"Ag": [[11.37, 6.043, 10.754], [2.721, 6.42, 4.006], [3.767, 3.317, 5.696], [7.678, 12.486, 2.065], [2.225, 9.873, 12.026], [2.371, 9.403, 3.402], [0.128, 1.589, 8.081], [7.488, 10.01, 5.248], [9.111, 2.489, 13.243], [6.297, 2.026, 8.737], [0.872, 0.605, 12.757], [11.913, 10.71, 3.744], [0.484, 8.916, 8.425], [6.548, 10.289, 9.722], [11.484, 8.266, 13.543], [12.192, 6.594, 3.633], [3.874, 12.254, 0.694], [10.865, 11.871, 7.802], [0.252, 4.257, 2.024], [2.538, 2.912, 0.409], [10.505, 1.442, 10.867], [7.139, 4.87, 10.153], [8.003, 8.089, 8.377], [13.322, 4.702, 9.053]], "Se": [[6.428, 13.467, 12.112], [2.093, 13.142, 8.565], [7.497, 4.485, 12.766], [0.381, 4.497, 5.315], [1.402, 7.317, 11.508], [10.49, 9.946, 9.743], [8.231, 7.344, 5.124], [9.83, 3.982, 10.192], [11.641, 11.003, 11.561], [5.083, 1.23, 6.531], [7.847, 1.164, 1.587], [4.319, 8.697, 6.566], [3.119, 9.738, 0.759], [4.769, 10.424, 4.074], [3.967, 9.595, 10.07], [5.209, 12.396, 2.978], [5.348, 7.616, 2.579], [11.891, 8.177, 9.019], [7.727, 10.067, 2.674], [8.207, 12.705, 7.044], [3.651, 5.479, 0.297], [0.244, 2.325, 10.69], [5.229, 8.7, 0.491], [5.698, 2.012, 1.729], [11.901, 5.643, 1.198], [13.773, 11.26, 6.39], [11.14, 3.397, 8.225], [12.851, 11.883, 0.835], [9.608, 11.904, 0.427], [10.509, 12.913, 3.78], [7.857, 3.963, 6.778], [2.148, 13.685, 5.157], [8.162, 10.574, 12.927], [8.336, 6.485, 13.687], [10.867, 0.302, 5.738], [13.278, 6.429, 12.514], [13.592, 8.869, 2.913], [4.361, 0.95, 0.104], [10.944, 0.587, 13.357], [9.992, 8.009, 6.775], [6.784, 0.898, 5.024], [3.831, 13.068, 10.091], [1.823, 6.301, 1.604], [12.735, 6.164, 6.101], [8.136, 0.286, 8.88], [2.619, 12.58, 12.127], [12.77, 1.662, 5.681], [5.406, 5.328, 1.843], [9.556, 7.567, 12.046], [10.156, 4.769, 6.549], [4.476, 7.312, 10.077], [2.45, 3.077, 3.181], [8.054, 11.971, 11.01], [4.084, 2.939, 11.274], [1.99, 10.867, 7.574], [1.353, 6.557, 9.257], [5.011, 5.474, 4.944], [4.755, 4.017, 9.254], [1.049, 13.015, 1.341], [6.812, 7.572, 10.529], [9.496, 7.107, 3.181], [7.654, 3.102, 4.609], [2.976, 0.776, 3.219], [10.305, 10.219, 5.861], [1.904, 3.769, 11.651], [13.307, 12.24, 10.476], [0.69, 11.959, 4.202], [2.151, 8.173, 5.848], [10.863, 2.801, 3.247], [13.495, 9.587, 0.631], [12.719, 2.179, 13.728], [5.366, 6.621, 6.965], [10.073, 4.095, 1.524], [1.581, 3.653, 7.173], [9.904, 9.298, 2.123], [12.91, 1.871, 2.273], [6.415, 11.174, 7.271], [12.007, 13.771, 9.17], [7.208, 1.738, 11.413]]}}, "run_times": ["melt and quench on the learned potential PET-MAD-S 1.6 (with VASP's single points, to correct its pressure), 6 runs (97 to 103 atoms): 3,845 to 5,546 s each on 4 vCPUs (AMD EPYC, Intel Xeon).", "r²SCAN+rVV10 relaxation in VASP, 6 runs (97 to 103 atoms): 1,082 to 6,562 s each on 16 vCPUs (AMD EPYC, Intel Xeon).", "a step, with no result, 4 runs: 124 to 181 s each on 16 vCPUs (AMD EPYC, Intel Xeon).", "r²SCAN+rVV10 elastic constants in VASP, 6 runs (97 to 103 atoms): 1,139 to 1,945 s each on 16 vCPUs (AMD EPYC, Intel Xeon).", "HSE06 levels in VASP, 4 runs (97 to 103 atoms): 273 to 387 s each on 16 vCPUs (AMD EPYC, Intel Xeon).", "r²SCAN optical spectrum in VASP, 4 runs (97 to 103 atoms): 527 to 872 s each on 16 vCPUs (AMD EPYC)."]}